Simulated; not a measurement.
{"formula": "GdPtSn", "space_group": "Pnma", "property": "relaxed structure and formation energy", "method": {"name": "r²SCAN", "program": "our DFT code", "known_error": "On alloys and other crystals with few anions or none in our tests, it missed measured formation enthalpies by 0.05 eV per atom and volumes by 1.5% on average. Its competing phases and elements may have used any of our builds. Put on one zero, their energies agreed within 0.13 meV per atom in nine of ten, but about one magnetic run in fifty ended in another state."}, "notes": ["A learned potential took the relaxation's first steps, and DFT finished it. No distortion of lower symmetry was looked for, except any that an order of spins or orbitals brings, so the crystal may be unstable against one.", "The values with spin–orbit coupling rest on a further run, with no atom moved and the spins started along c. All the others leave it out. In our tests on six compounds, our DFT code and VASP differed by 0.01 eV per atom on average in the coupling's effect on the formation energy.", "The hull is built from a list of measured and predicted phases of these elements, in the same method. Most of those were relaxed by a learned potential and then loosely by DFT, which in a few left the potential's cell as it was.", "In our tests the cohesive energies of 22 transition metals missed by 0.4 eV per atom on average, and a compound carries its elements' errors in proportion.", "The states at the Fermi level are averaged over about 0.1 eV.", "The formation energy is relative to ferromagnetic hcp Gd, fcc Pt and grey Sn.", "r²SCAN puts grey tin, the reference for Sn, about 0.1 eV per atom too far below white tin, the metal (against the real difference in Mehl et al., arXiv:2010.07168). So a metal's formation energy can be about 0.1 eV too high for each Sn atom, as our fit to measured intermetallics also finds, with a wide scatter. That changes its energy above the hull only where elemental Sn is a competing phase.", "r²SCAN can choose the wrong magnetic order in a metal."], "caution": "Some of these results are doubtful; see the notes after them.", "values": {"formation_energy_eV_per_atom": -1.122, "energy_above_hull_meV_per_atom": 14, "cohesive_energy_eV_per_atom": 5.44, "band_gap_eV": 0.0, "states_at_fermi_level_per_eV_per_atom": 0.43, "unenhanced_sommerfeld_coefficient_mJ_per_K2_per_mol_of_atoms": 1.02, "density_g_per_cm3": 11.73, "volume_Å3_per_atom": 22.22, "magnetic_order": "antiferromagnetic", "kind_of_order_is_decided_in_this_method": false, "net_moment_μB_per_formula_unit": 0.0, "formation_energy_with_spin_orbit_eV_per_atom": -1.11, "band_gap_with_spin_orbit_eV": 0.0, "states_at_fermi_level_with_spin_orbit_per_eV_per_atom": 0.45, "dimensions_of_bonding": 3, "is_polar": false, "nearest_neighbours_Å": {"Pt–Sn": 2.69, "Gd–Pt": 3.04}, "neighbours": {"Gd": "6 Pt at 3.04 to 3.57 Å, 6 Sn (2 at 3.20, 1 at 3.31 and 3 at 3.34 Å) and 2 Gd at 3.75 Å", "Pt": "4 Sn (2 at 2.69, 1 at 2.72 and 1 at 2.85 Å) and 6 Gd at 3.04 to 3.57 Å", "Sn": "4 Pt (2 at 2.69, 1 at 2.72 and 1 at 2.85 Å) and 6 Gd (2 at 3.20, 1 at 3.31 and 3 at 3.34 Å)"}, "shortest_distances_of_other_pairs_Å": {"Sn–Sn": 3.7}, "lowest_mixture_of_other_formulas": [{"formula": "Gd2Pt2Sn", "space_group": "P4/mbm", "share_of_atoms": 0.606, "formation_energy_eV_per_atom": -1.155, "structure_is_from": "Alexandria"}, {"formula": "Gd2Pt3Sn5", "space_group": "Cmc2_1", "share_of_atoms": 0.303, "formation_energy_eV_per_atom": -0.8, "structure_is_by_analogy": true}, {"formula": "GdSn2", "space_group": "Cmcm", "share_of_atoms": 0.091, "formation_energy_eV_per_atom": -0.615, "structure_is_from": "the Materials Project"}], "energy_above_that_mixture_meV_per_atom": -123}, "structure": {"cell": {"a": 7.29, "b": 4.566, "c": 8.013}, "sites": [["Gd", "4c", 0.0117, 0.25, 0.1952], ["Pt", "4c", 0.2855, 0.25, 0.9091], ["Sn", "4c", 0.1766, 0.25, 0.5843]], "relaxed_in": "r²SCAN", "before_relaxation": {"source": "a calculated one from the Open Quantum Materials Database", "space_group": "Pnma", "cell": {"a": 7.266, "b": 4.592, "c": 8.032}, "sites": [["Gd", "4c", 0.011, 0.25, 0.1963], ["Pt", "4c", 0.2846, 0.25, 0.91], ["Sn", "4c", 0.1793, 0.25, 0.5846]]}}, "notes_on_the_results": {"notes": ["The crystal lies 14 meV per atom above another structure of this formula, one from the Materials Project in space group P-62m. That structure has a formation energy of −1.136 eV per atom and 22.0 Å³ per atom, and is listed with 9 atoms in its primitive cell. On its own mesh of k-points, that structure's gap is zero in r²SCAN. The Materials Project or the COD lists a sample in that space group.", "The relaxed crystal is itself among the listed phases, one built by analogy with a form of SmPtSn.", "The magnetic order is undecided, since the lowest states are too close to rank with confidence."]}, "run_times": {"relaxation_and_ground_state": ["Our DFT code, r²SCAN single point (12 atoms, 54 k-points, spin-polarised): 25 s on 4 vCPUs (AMD EPYC).", "Our DFT code, r²SCAN single point, 21 runs (spin-polarised): from 12 s (12 atoms, 192 k-points, light settings) to 91 s (24 atoms, 180 k-points) on 16 vCPUs, summing to 11 min.", "Our DFT code, r²SCAN relaxation, 4 runs (spin-polarised): from 26 s (12 atoms, 144 k-points, 5 steps) to 2.4 min (24 atoms, 180 k-points, 4 steps) on 16 vCPUs (AMD EPYC), summing to 5.4 min.", "Our DFT code, r²SCAN single point with band energies (24 atoms, 180 k-points, bands at 160 k-points, spin-polarised): 2.9 min on 16 vCPUs (AMD EPYC).", "Our DFT code, r²SCAN single point with density of states (24 atoms, 36 k-points, 288-point k-mesh for the density of states, spin-polarised): 57 s on 16 vCPUs (AMD EPYC).", "Our DFT code, r²SCAN+SOC single point with density of states (24 atoms, 36 k-points, 288-point k-mesh for the density of states): 4.0 min on 16 vCPUs (AMD EPYC).", "Together these used 6.6 vCPU-hours."]}}